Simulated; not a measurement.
{"formula": "Ba2Au4GaSn3", "space_group": "P-4m2", "property": "electric field gradients and quadrupole couplings", "method": {"name": "r²SCAN", "program": "dft", "known_error": "These runs use's own PAW data, which differ from the ground state's."}, "notes": ["The gradients are for atoms at rest. Vzz is the tensor's principal value of largest size. A coupling is the size of eQVzz/h, for the isotope's tabulated quadrupole moment Q (Stone, IAEA, INDC(NDS)-0833, 2021). A site's number counts its element's sites in the structure's order.", "Spin–orbit coupling is left out, which can move the gradients at and beside Au and Sn. In our tests it moved some heavy elements' by next to nothing, and Bi's in Bi₂Se₃ by over half."], "caution": "Some of these results are doubtful; see the notes after them.", "values": {"sites": {"Ba": {"Vzz_1e21_V_per_m2": 2.19, "asymmetry": 0.34, "isotope": "137Ba", "quadrupole_coupling_size_MHz": 12.5, "highest_NQR_line_MHz": 6.35}, "Au1": {"Vzz_1e21_V_per_m2": -5.0, "asymmetry": 0.0, "Vzz_axis": "along c", "isotope": "197Au", "quadrupole_coupling_size_MHz": 66.2, "highest_NQR_line_MHz": 33.1}, "Au2": {"Vzz_1e21_V_per_m2": -4.58, "asymmetry": 0.0, "Vzz_axis": "along c", "isotope": "197Au", "quadrupole_coupling_size_MHz": 60.5, "highest_NQR_line_MHz": 30.3}, "Au3": {"Vzz_1e21_V_per_m2": 5.87, "asymmetry": 0.96, "Vzz_axis": "at right angles to c", "isotope": "197Au", "quadrupole_coupling_size_MHz": 77.6, "highest_NQR_line_MHz": 44.4}, "Ga": {"Vzz_1e21_V_per_m2": -3.34, "asymmetry": 0.0, "isotope": "69Ga", "quadrupole_coupling_size_MHz": 13.8, "highest_NQR_line_MHz": 6.9}, "Sn1": {"Vzz_1e21_V_per_m2": -9.91, "asymmetry": 0.0}, "Sn2": {"Vzz_1e21_V_per_m2": 3.89, "asymmetry": 0.43}}}, "structure": {"cell": {"a": 4.806, "c": 11.062}, "sites": [["Ba", "2g", 0, 0.5, 0.2486], ["Au", "1a", 0, 0, 0], ["Au", "1b", 0.5, 0.5, 0], ["Au", "2g", 0, 0.5, 0.6214], ["Ga", "1c", 0.5, 0.5, 0.5], ["Sn", "1d", 0, 0, 0.5], ["Sn", "2g", 0, 0.5, 0.8717]], "relaxed_in": "r²SCAN", "starting_structure": "a calculated one from the Alexandria database"}, "ground_state": {"method": "r²SCAN", "program": "dft", "energy_above_hull_meV_per_atom": 4, "magnetic_order": "none"}, "notes_on_the_results": {"notes": ["At Au3, a coarser mesh of k-points changes the gradient by 10%.", "By Löwdin's projections in the DFT code, Au1's d orbitals hold 9.66 electrons, and dxy + dx²−y² − (dxz + dyz)/2 − dz² is +0.01, with z along the axis of Vzz; Au2's d orbitals hold 9.66 electrons, and dxy + dx²−y² − (dxz + dyz)/2 − dz² is +0.01, with z along the axis of Vzz; Au3's d orbitals hold 9.60 electrons, and dxy + dx²−y² − (dxz + dyz)/2 − dz² is +0.01, with z along the axis of Vzz. These counts move charge from anions to cations, so they compare only between sites with like neighbours, and to about 0.03 electron. A positive imbalance makes Vzz more positive, but uneven p orbitals, which aren't counted, often outweigh it.", "The gradient at Au1, Au2 and Au3 is less sure than the known error says. Those of linear gold(I) were 11 to 38% too small, and those of square-planar gold(III) up to 1.9 mm/s off, most of all where the measured one is near zero.", "At Ba, Ga, Sn1 and Sn2, a coarser mesh of k-points may change the gradient by up to a quarter, or by 0.04 × 10²¹ V/m² where it is small.", "Where the asymmetry is near 1, Vzz's sign and axis say little."]}, "run_times": {"this_property": ["r²SCAN single point with electric field gradients (10 atoms, 1,568 k-points): 93 s on 4 vCPUs (Intel Xeon).", "r²SCAN single point with electric field gradients on a coarser k-mesh as a check (10 atoms, 726 k-points): 62 s on 4 vCPUs (Intel Xeon).", "r²SCAN single point (10 atoms, 384 k-points): 45 s on 4 vCPUs (AMD EPYC).", "Together these used 13 vCPU-minutes."]}}